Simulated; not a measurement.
{"formula": "AgMo2SbO8", "space_group": "I-4", "property": "Mössbauer parameters", "of": {"nucleus": "121Sb"}, "method": {"name": "r²SCAN", "program": "dft", "known_error": "In our tests its isomer shifts missed 16 measured ones by 0.5 mm/s on average, and its quadrupole couplings missed 83 measured ones of various elements, three of them Sb's, by 10% in the median."}, "notes": ["The parameters are for atoms at rest. Velocities are for the γ ray of 37.13 keV. The coupling is eQVzz, for the ground level's tabulated quadrupole moment Q of −543 mb (Stone, IAEA, INDC(NDS)-0833, 2021).", "The isomer shift is against InSb, from the density at the nucleus by a straight line that is fitted to the measured shifts of 16 sites. In our tests that line put InSb itself at +0.47 mm/s, and not at zero. How well it ranks similar crystals hasn't been tested.", "Spin–orbit coupling is left out, which can move the gradients at and beside Sb. In our tests it moved some heavy elements' by next to nothing, and Bi's in Bi₂Se₃ by over half.", "The remaining notes are on the crystal's structure and ground state.", "r²SCAN puts Cu's and Ag's filled d levels too high, so such a compound's gap is typically 0.8 to 1.5 eV too narrow, and can close."], "values": {"sites": {"Sb": {"isomer_shift_mm_per_s": -11.68, "quadrupole_coupling_mm_per_s": -0.07, "Vzz_1e21_V_per_m2": 0.158, "asymmetry": 0, "Vzz_axis": "along c"}}}, "structure": {"cell": {"a": 5.225, "c": 11.365}, "sites": [["Ag", "2a", 0, 0, 0], ["Mo", "2b", 0, 0, 0.5], ["Mo", "2c", 0, 0.5, 0.25], ["Sb", "2d", 0, 0.5, 0.75], ["O", "8g", 0.1454, 0.2414, 0.5887], ["O", "8g", 0.1626, 0.7421, 0.1685]], "relaxed_in": "r²SCAN", "starting_structure": "a calculated one from the Open Quantum Materials Database"}, "ground_state": {"method": "r²SCAN", "program": "dft", "energy_above_hull_meV_per_atom": 71, "magnetic_order": "none"}, "notes_on_the_results": {"notes": ["By Löwdin's projections, Sb's valence shell holds 1.89 s and 1.51 p electrons, of which the p orbital along the axis of Vzz holds 0.51 electrons, and the two across it 0.50 each on average. These counts move charge from anions to cations, so they compare only between sites with like neighbours, and to about 0.03 electron. In our tests an imbalance of under 0.2 electron followed the gradient poorly. In a few test crystals an s electron was worth about −19 mm/s of shift, and a p electron +1."]}, "run_times": {"this_property": ["r²SCAN single point with electric field gradients (12 atoms, 245 k-points): 15 s on 4 vCPUs (AMD EPYC).", "r²SCAN single point (12 atoms, 245 k-points): 17 s on 4 vCPUs (AMD EPYC).", "Together these used 2.1 vCPU-minutes."]}}